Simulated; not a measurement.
{"material": "amorphous In₇₅Si₁₃Sn₁₂ oxide", "family": "amorphous oxide semiconductors", "design": {"base": "In", "second": "Sn", "second_percent": 12, "third": "Si", "third_percent": 13, "fourth": null, "fourth_percent": 0}, "nominal_atomic_percent": {"In": 28.57, "O": 61.9, "Si": 4.95, "Sn": 4.57}, "method": "One cell of this glass, which learned potentials quenched from the melt and DFT then relaxed. One cell's values scatter about the glass's. Springs kept the hot anions from pairing. So fast a quench leaves more disorder than a real glass has, and the composition may really crystallise or unmix. VASP then calculated the cells in r²SCAN+rVV10 at one k-point, without spin. A cell counts as relaxed if no force is over 0.15 eV/Å. A learned potential proposes how the ions follow a strain or a field, and directions in which it slides are pinned. That can leave one cell's modulus a fifth too high. The moduli are Voigt's averages, an upper bound. Neighbours are counted within 1.32 times the cation's usual distance to its three nearest anions, and their means are over the cations. The mean bond length averages each kind of bond's median. The formation energy is from the elements' crystals and molecules, whose runs had their own cutoff and k-meshes, with no correction. The electrons' responses are plain r²SCAN's. ε∞ is from our DFT code, by perturbation theory on a 3×3×3 mesh, with the cells as VASP had relaxed them. The ions' part of κ is VASP's, with Born charges from a finite field at one k-point. The spectrum is VASP's, of independent electrons on a 3×3×3 mesh, with the empty bands raised by HSE06's shift. Tauc's line is fitted where α is 30,000 to 200,000 per cm, and no gap is given where it ends well below the cells' lowest transitions. The index is at 633 nm, from our DFT code's ε∞, with that spectrum's dispersion.", "check_against_measurements": {"summary": "Against measurements on dense films and bulk glasses of oxides and oxynitrides, this method's mean error, and its root-mean-square error in a change, were: density 1% low and 5% (45 cases); Young's modulus 18% low and 21% (29 cases); index 1% high and 3% (34 cases); dielectric constant κ 3% low and 37% (76 cases); Tauc gap 13% low and 23% (31 cases, and 1 with no value). Over amorphous materials of all sorts, they were 1% high and 2% for 50 bond lengths, and 1% high and 13% for 53 coordination numbers. No formation energy or thermal conductivity was compared. Those cases had ε∞ from VASP's finite field at one k-point, so the index and κ with our DFT code's ε∞ haven't been compared with measurements.", "properties": {"density": {"bar": "met", "least_change_taken_as_resolved": "12%"}, "Young's modulus": {"bar": "missed, with an error in a change of 21% (23% among films), against a bar of 11% and 64% for predicting no change", "least_change_taken_as_resolved": "26%"}, "refractive index": {"bar": "missed, with an error in a change of 4.1% among films, against a bar of 3.5% and 19% for predicting no change", "least_change_taken_as_resolved": "7%"}, "dielectric constant κ": {"bar": "missed, with an error in a change of 37% (45% among films), against a bar of 15% and 90% for predicting no change", "least_change_taken_as_resolved": "57%"}, "mean bond length": {"bar": "missed, with an error in a change of 2.7% among films, against a bar of 2% and 22% for predicting no change", "least_change_taken_as_resolved": "4%"}, "mean coordination number": {"bar": "missed, with an error in a change of 13% (15% among films), against a bar of 10% and 69% for predicting no change", "least_change_taken_as_resolved": "17%"}}}, "atoms_in_the_cell": {"In": 28, "O": 60, "Si": 5, "Sn": 4}, "density_g_per_cm3": 6.178, "mean_coordination": 5.297, "mean_bond_length_angstrom": 2.086, "formation_energy_ev_per_atom": -1.96, "static_dielectric_constant": 16.631, "refractive_index": 2.052, "electronic_dielectric_constant": 4.016, "hse06_gap_between_levels_at_gamma_ev": 2.514, "failures": ["It gave no elastic constants. They came out unstable, which this method's noise can cause."], "structure_from_the_learned_potential": {"cubic_cell_side_angstrom": 10.906, "positions_angstrom": {"In": [[5.473, 2.735, 0.232], [4.35, 0.896, 5.948], [5.592, 5.964, 6.356], [2.316, 3.133, 8.925], [1.332, 2.042, 3.589], [2.008, 6.408, 4.672], [10.277, 2.905, 0.386], [2.602, 7.809, 0.504], [3.179, 10.859, 9.209], [7.068, 9.528, 3.856], [4.437, 3.853, 3.948], [5.111, 7.17, 2.689], [8.682, 3.5, 5.661], [0.195, 9.405, 9.252], [4.041, 0.886, 2.579], [2.604, 4.529, 1.1], [7.849, 0.946, 9.959], [10.519, 5.064, 2.953], [10.656, 1.443, 8.044], [0.692, 10.776, 1.116], [1.223, 9.889, 6.047], [5.626, 3.177, 7.669], [10.81, 5.997, 10.479], [9.731, 0.336, 4.376], [6.479, 8.928, 8.535], [7.424, 1.744, 2.853], [8.453, 5.917, 7.741], [8.708, 9.195, 1.149]], "O": [[6.575, 3.677, 3.477], [0.966, 4.038, 10.425], [8.727, 8.132, 3.375], [2.099, 0.375, 2.552], [0.917, 2.998, 7.312], [0.451, 7.375, 8.97], [6.163, 2.046, 9.289], [5.318, 9.816, 6.813], [7.029, 5.967, 2.083], [1.501, 1.23, 9.487], [7.27, 4.454, 6.798], [8.465, 10.752, 2.711], [4.706, 9.485, 9.591], [6.338, 1.556, 6.348], [4.658, 0.622, 0.584], [9.512, 4.724, 1.153], [3.973, 8.792, 1.694], [3.253, 6.969, 9.538], [3.981, 7.469, 6.457], [5.82, 0.511, 3.574], [1.336, 7.671, 6.111], [5.078, 5.164, 8.208], [0.237, 6.922, 3.613], [3.429, 1.996, 4.395], [8.746, 5.064, 4.086], [6.248, 6.103, 4.383], [6.38, 4.606, 10.709], [10.724, 1.599, 1.897], [1.847, 9.626, 10.667], [0.613, 0.977, 5.22], [5.289, 8.548, 4.449], [9.015, 5.307, 9.554], [9.061, 2.305, 4.051], [1.04, 4.586, 5.109], [4.636, 4.08, 5.952], [7.632, 10.694, 8.099], [6.566, 8.714, 1.932], [1.267, 3.869, 2.594], [9.201, 7.358, 0.311], [3.601, 5.836, 3.59], [7.233, 9.934, 10.582], [7.409, 2.051, 0.856], [9.478, 2.156, 9.577], [9.93, 10.39, 10.655], [8.869, 1.723, 6.83], [7.105, 7.372, 7.232], [8.008, 10.547, 5.46], [10.632, 10.383, 7.495], [10.701, 9.372, 4.606], [1.811, 5.307, 7.595], [4.135, 6.135, 0.994], [4.126, 3.089, 1.958], [1.329, 6.303, 1.065], [2.203, 9.398, 7.969], [3.733, 1.665, 7.837], [3.256, 9.989, 5.35], [3.751, 3.903, 10.239], [6.398, 7.23, 10.15], [10.017, 4.842, 6.79], [10.783, 9.028, 2.02]], "Si": [[10.325, 8.333, 3.424], [0.711, 4.497, 6.696], [7.238, 5.187, 3.485], [4.446, 8.918, 5.79], [7.644, 0.616, 6.709]], "Sn": [[7.832, 5.912, 0.226], [4.887, 5.818, 10.035], [5.431, 9.652, 0.549], [2.231, 7.315, 7.873]]}}, "structure_relaxed_by_dft": {"cubic_cell_side_angstrom": 10.879, "positions_angstrom": {"In": [[5.466, 2.724, 0.229], [4.308, 0.905, 5.978], [5.594, 5.965, 6.339], [2.299, 3.102, 8.934], [1.327, 2.069, 3.627], [2.026, 6.373, 4.692], [10.205, 2.878, 0.379], [2.55, 7.793, 0.552], [3.158, 10.825, 9.221], [7.057, 9.497, 3.835], [4.447, 3.834, 3.941], [5.101, 7.141, 2.686], [8.668, 3.512, 5.63], [0.173, 9.377, 9.244], [4.024, 0.872, 2.584], [2.596, 4.507, 1.102], [7.845, 0.932, 9.922], [10.515, 5.1, 2.869], [10.616, 1.415, 8.001], [0.679, 10.782, 1.109], [1.215, 9.856, 6.045], [5.633, 3.197, 7.659], [10.78, 5.955, 10.415], [9.721, 0.339, 4.366], [6.456, 8.911, 8.527], [7.439, 1.741, 2.823], [8.48, 5.947, 7.684], [8.691, 9.163, 1.138]], "O": [[6.587, 3.664, 3.473], [0.955, 4.009, 10.413], [8.731, 8.096, 3.341], [2.077, 0.403, 2.551], [0.91, 2.978, 7.327], [0.412, 7.349, 8.921], [6.157, 2.04, 9.257], [5.291, 9.798, 6.817], [7.013, 5.953, 2.055], [1.461, 1.204, 9.508], [7.273, 4.469, 6.786], [8.463, 10.716, 2.69], [4.674, 9.433, 9.58], [6.302, 1.551, 6.325], [4.629, 0.621, 0.569], [9.462, 4.717, 1.118], [3.942, 8.786, 1.72], [3.203, 6.954, 9.548], [3.965, 7.448, 6.454], [5.833, 0.496, 3.507], [1.321, 7.647, 6.103], [5.05, 5.181, 8.186], [0.274, 6.908, 3.622], [3.426, 1.985, 4.402], [8.762, 5.06, 4.043], [6.256, 6.094, 4.367], [6.347, 4.597, 10.676], [10.672, 1.608, 1.913], [1.821, 9.596, 10.653], [0.622, 0.986, 5.256], [5.283, 8.52, 4.451], [8.978, 5.279, 9.496], [9.062, 2.303, 4.039], [1.121, 4.52, 5.115], [4.642, 4.071, 5.94], [7.614, 10.661, 8.07], [6.545, 8.67, 1.926], [1.27, 3.864, 2.589], [9.178, 7.35, 0.261], [3.606, 5.812, 3.59], [7.2, 9.909, 10.558], [7.432, 2.07, 0.829], [9.444, 2.169, 9.514], [9.875, 10.393, 10.628], [8.838, 1.723, 6.79], [7.1, 7.381, 7.211], [7.986, 10.514, 5.434], [10.573, 10.32, 7.472], [10.694, 9.361, 4.578], [1.817, 5.284, 7.61], [4.102, 6.129, 1.006], [4.127, 3.074, 1.958], [1.281, 6.265, 1.079], [2.193, 9.376, 7.959], [3.692, 1.652, 7.859], [3.24, 9.961, 5.338], [3.74, 3.888, 10.223], [6.368, 7.222, 10.124], [10.022, 4.853, 6.739], [10.802, 8.985, 1.987]], "Si": [[10.331, 8.312, 3.4], [0.737, 4.468, 6.691], [7.246, 5.181, 3.46], [4.431, 8.897, 5.783], [7.613, 0.615, 6.68]], "Sn": [[7.805, 5.9, 0.193], [4.851, 5.812, 10.015], [5.403, 9.624, 0.558], [2.216, 7.296, 7.865]]}}, "run_times": ["r²SCAN response to a field in our DFT code, 3 runs (97 to 100 atoms): 27 to 30 s each on one H100."]}